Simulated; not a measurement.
{"formula": "CuInSiS4", "space_group": "I-4", "property": "point defect", "of": {"defect": "Ni on Cu's site"}, "method": {"name": "r²SCAN supercell at one k-point, searched from several starting structures in PBEsol, corrected for its size, and set against HSE06's band edges", "program": "VASP 6.6.1, with our DFT code for the band edges and the permittivity, and pydefect 0.10.1 for the correction", "known_error": "Twenty-nine levels of Ti to Cu, nearly all in tetrahedral semiconductors, were 0.2 eV from measured ones on average, but both in gaps of over 3.5 eV were 0.8 too high; formation energies were 0.5 eV off for Schottky and Frenkel pairs, nearly all in halides, and a like calculation of neutral oxygen vacancies was 0.8 eV off."}, "notes": ["Charges from +3 to −1 were calculated, in a supercell of 56 atoms whose images lie 11.2 Å apart. There, at one mean-value k-point, away from Γ, VASP relaxed 23 defect structures with PBEsol, and then, with r²SCAN, the best at each charge that the defect held. A relaxation stops, often at its first step in the second functional, once it is predicted to gain under 4 meV more in the first or 8 meV in the second, and that gain is counted. One that runs out of steps may have up to 50 meV left. The size correction (after Kumagai and Oba) uses a static permittivity of 8.7 to 9.6 by axis.", "Where Ni has a partly filled d or f shell, its levels are less sure, since r²SCAN misplaces such a shell.", "The remaining notes are on the crystal's structure and ground state.", "r²SCAN puts Cu's and Ag's filled d levels too high, so such a compound's gap is typically 0.6 to 1.1 eV too narrow, and can close."], "caution": "Some of these results are doubtful; see the notes after them.", "values": {"host_band_gap_eV": 2.72, "stable_charges": [1, 0, -1], "transition_levels": [{"charges": "+1/0", "above_valence_band_eV": 1.07, "below_conduction_band_eV": 1.65}, {"charges": "0/-1", "above_valence_band_eV": 2.32, "below_conduction_band_eV": 0.4}], "formation_energy_with_fermi_level_at_valence_band_top_eV": {"+1": -0.58, "0": 0.49, "-1": 2.81}, "formation_energy_with_fermi_level_in_mid_gap_eV": 0.49, "growth_for_these_energies": {"favours_the_defect": "most", "chemical_potentials_from_elements_at_0_K_eV": {"Ni": -0.33, "Cu": -0.34}, "in_equilibrium_with": ["solid SiS₂ from the Materials Project", "solid Ni₂Si from the Materials Project", "solid CuIn₅S₈ from the Materials Project", "solid Ni₂SiS₄ (structure by analogy)"]}, "unpaired_electrons": {"+1": 2, "0": 1, "-1": 0}, "capture_of_a_carrier": {"charge_before": 1, "captures": "electron", "zero_phonon_line_eV": 1.65, "relaxation_energy_eV": 0.24, "mean_phonon_energy_meV": 37, "huang_rhys_factor": 6.6, "classical_barrier_to_nonradiative_capture_eV": 2.07, "emission_peak_if_radiative_eV": 1.41, "emission_width_at_300_K_eV": 0.28}}, "structure": {"cell": {"a": 5.597, "c": 9.74}, "sites": [["Cu", "2a", 0, 0, 0], ["In", "2b", 0, 0, 0.5], ["Si", "2c", 0, 0.5, 0.25], ["S", "8g", 0.2167, 0.2547, 0.1375]], "relaxed_in": "r²SCAN", "starting_structure": "a calculated one, made by putting other elements into a structure from the Materials Project or the Crystallography Open Database and relaxing it with the learned potential PET-OMat"}, "ground_state": {"method": "r²SCAN", "program": "our DFT code", "energy_above_hull_meV_per_atom": 0, "magnetic_order": "none"}, "notes_on_the_results": {"notes": ["Aligned by the mean electrostatic potential, HSE06's valence-band top lies 0.70 eV below r²SCAN's, and its conduction-band bottom 0.15 eV above r²SCAN's, whose gap is 1.86 eV with the supercell's settings. Unless it is said below, a deep level stays put while those edges move, so its depth changes by that edge's shift.", "At a charge of +1, with two unpaired electrons and 79% of the atoms' spin on one Ni, it has 4 S at 2.26 to 2.31 Å, where Cu had 4 S at 2.30 Å. At a charge of 0, with one unpaired electron and 88% of the atoms' spin on one Ni, it has 4 S at 2.26 Å, where Cu had 4 S at 2.30 Å. At a charge of −1, it has 4 S at 2.21 Å, where Cu had 4 S at 2.30 Å.", "At a charge of +1 the defect can capture an electron from the conduction-band bottom, which frees 1.65 eV. The atoms then move, by 2.5 amu^½ Å in mass-weighted distance, and give 0.24 eV to phonons, so the emission peaks at 1.41 eV. Of that relaxation, 0.09 eV is the correction for the cell's size, mostly for the ions' polarisation beyond it. The motion and its forces are only those within the cell. By the forces that set off that motion, the phonons' mean energy is 37 meV, and so the Huang–Rhys factor is 6.6. That makes the band 0.22 eV wide at half its height in the cold, and 0.28 eV at 300 K. The two states' parabolas cross 2.1 eV up, which is the classical barrier to capture without light. Any error in HSE06's gap passes into these energies. Stiff modes rule the phonons' mean energy, so the Huang–Rhys factor is a lower bound. This isn't the light of a transition within Ni's own d or f shells, which wasn't calculated. In our tests in GaN, this method's emission peaks were 0.15 to 0.9 eV too low.", "With the Fermi level at the valence-band top, the formation energy is 1.51 eV at a charge of +3. By these runs that charge is never stable, and in a larger cell the defect may not keep it.", "With the Fermi level less than 0.58 eV above the valence-band top its energy is below zero, so it would form until it had pushed the Fermi level back.", "Only the nearest neighbours are listed, so longer bonds may be left out. HSE06 often makes so wide a gap too narrow, by a few tenths of an eV or, in the widest, by over 2 eV, so levels may lie further from one edge or both than is given, and one just inside the true gap may be missed. The edges' error also passes into the formation energies of charged states, and of those with a shallow or localised carrier."]}, "run_times": {"this_property": ["Our DFT code, r²SCAN single point (7 atoms, 4×4×4 k-mesh): 5 s on 4 vCPUs (Intel Xeon 6975P-C).", "Our DFT code, HSE06 single point with band energies (7 atoms, 4×4×4 k-mesh, bands at 1 k-point): 21 s on 16 vCPUs (AMD EPYC).", "Our DFT code, r²SCAN single point with band energies (7 atoms, 128 k-points, bands at 4 k-points): 6 s on 4 vCPUs (Intel Xeon 6975P-C).", "Our DFT code, r²SCAN DFPT Γ-point phonons, permittivity and Born charges with their ground state (7 atoms, 5×5×5 k-mesh, further k-points of its own for the field's response): 25 s on 16 vCPUs (AMD EPYC).", "pydefect, finite-size charge corrections, 25 runs: 1 to 3 s each on 4 vCPUs (Intel Xeon), summing to 50 s.", "Its runs, timed or not, include those on the perfect crystal, and any on an element, but not those behind its hull of competing phases."]}}